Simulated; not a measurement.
{"formula": "FeSi2", "space_group": "Cmce", "property": "relaxed structure and ground state", "method": {"name": "vdW-DF-cx", "program": "VASP 6.6.1", "in_general": "The crystal is relaxed with density functional theory in VASP, a plane-wave PAW code, using vdW-DF-cx, a nonlocal van der Waals functional, with spin. DFT starts from a learned potential's guess (PET-MAD or PET-OMat) where that lies near the starting structure, and from the starting structure too where the guess goes far. A few collinear magnetic orders are tried wherever a moment survives, and the relaxation keeps the starting symmetry unless such an order lowers it. All this is at 0 K, for perfectly ordered crystals, without zero-point energy, spin–orbit coupling or a Hubbard U. VASP gives the energies, forces and stresses, and our own optimiser moves the atoms and the cell, with the stress corrected for the finite cutoff."}, "structure": {"cell": {"a": 9.821, "b": 7.729, "c": 7.771}, "sites": [["Fe", "8d", 0.2162, 0, 0], ["Fe", "8f", 0, 0.1923, 0.1873], ["Si", "16g", 0.1265, 0.0447, 0.7269], ["Si", "16g", 0.1283, 0.2263, 0.45]], "relaxed_in": "vdW-DF-cx", "starting_structure": "a measured one from the Crystallography Open Database", "before_relaxation": {"space_group": "Cmce", "cell": {"a": 9.863, "b": 7.791, "c": 7.833}, "sites": [["Fe", "8d", 0.2146, 0, 0], ["Fe", "8f", 0, 0.1914, 0.1851], ["Si", "16g", 0.1273, 0.045, 0.7261], ["Si", "16g", 0.1282, 0.2254, 0.4488]]}}, "values": {"volume_Å3_per_atom": 12.29, "density_g_per_cm3": 5.05, "formation_energy_eV_per_atom": -0.494, "band_gap_eV": 0.73, "least_direct_gap_eV": 0.78, "magnetic_order": "none"}, "measured": ["Measured at an unlisted temperature: a = 9.863 Å, b = 7.791 Å and c = 7.833 Å (Dusausoy et al., Acta Crystallographica B 27, 1209, 1971; COD 2106045). The relaxed volume is 2.0% smaller. In the measured cell, the relaxed fractional coordinates put every atom within 0.02 Å of its measured place."], "notes_on_the_results": {"notes": ["Relaxed FeSi₂: space group Cmce, 24 atoms in the primitive cell, 12.29 Å³ per atom, 5.05 g/cm³", "Neighbours: Fe1 has 8 Si (4 at 2.32, 2 at 2.35 and 2 at 2.37 Å) and 2 Fe at 2.97 Å. Fe2 has 8 Si at 2.31 to 2.41 Å and 2 Fe at 2.97 Å. Si1 has 4 Fe at 2.31 to 2.40 Å and 5 Si at 2.45 to 2.57 Å. Si2 has 4 Fe (2 at 2.32, 1 at 2.35 and 1 at 2.41 Å) and 5 Si at 2.48 to 2.57 Å.", "Formation energy: −0.494 eV per atom, from ferromagnetic bcc Fe (space group Im-3m) and Si (space group Fd-3m).", "Magnetism: no moments survive from a start with parallel spins.", "Band gap (vdW-DF-cx): 0.73 eV, indirect, from the zone-boundary point k = (1, 0, 0) to a point near k = (0.05, 0, 0.29). The least direct gap is 0.78 eV, at the zone-boundary point k = (1, 0, 0). Here k is in the reciprocal axes of the conventional cell."]}, "run_times": {"this_calculation": ["VASP, vdW-DF-cx single point, 3 runs (24 atoms): from 79 s (16 k-points, spin-polarised, light settings) to 2.6 min (64 k-points) on 32 vCPUs (AMD EPYC), summing to 5.9 min.", "The learned potential PET-OMat, finite-difference Hessian to precondition DFT's relaxation (24 atoms): 11 s on 4 vCPUs (AMD EPYC).", "VASP, vdW-DF-cx relaxation (24 atoms, 36 k-points, 5 steps): 5.6 min on 32 vCPUs (AMD EPYC).", "VASP, vdW-DF-cx single point with band energies (24 atoms, 60 k-points, bands at 115 k-points): 10 min on 32 vCPUs (AMD EPYC).", "Together these used 12 vCPU-hours."]}}